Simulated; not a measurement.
{"formula": "NbMn2Pd8", "space_group": "C2/m", "property": "electric field gradients and quadrupole couplings", "method": {"name": "r²SCAN", "program": "our DFT code", "known_error": "In our tests on 74 crystals, none a known magnet or with a U, 83 quadrupole couplings lay typically 10% from the measured ones, but small ones can be far off, and in four salts with nearly degenerate d orbitals Fe's Mössbauer splittings were mostly 1.6 to 3 times too large."}, "notes": ["The gradients are for atoms at rest. Vzz is the tensor's principal value of largest size. A coupling is the size of eQVzz/h, for the isotope's tabulated quadrupole moment Q (Stone, IAEA, INDC(NDS)-0833, 2021). A site's number counts its element's sites in the structure's order.", "The gradients are those of the magnetic state, whose order, uneven filling of the orbitals or slight distortion can give a site a gradient or an asymmetry that the structure's symmetry forbids. Where it makes a site's atoms differ, the largest is given. An NQR line leaves out the hyperfine field of that order, which would split it.", "The remaining notes are on the crystal's structure and ground state.", "r²SCAN can give a metal moments that are too large, or that the real one lacks, and can choose the wrong order."], "caution": "Some of these results are doubtful; see the notes after them.", "values": {"sites": {"Nb": {"Vzz_1e21_V_per_m2": 1.13, "asymmetry": 0.68, "Vzz_axis": "along b", "isotope": "93Nb", "quadrupole_coupling_size_MHz": 8.74, "highest_NQR_line_MHz": 1.4}, "Mn": {"Vzz_1e21_V_per_m2": -1.39, "asymmetry": 0.88, "isotope": "55Mn", "quadrupole_coupling_size_MHz": 11.1, "highest_NQR_line_MHz": 3.0}, "Pd1": {"Vzz_1e21_V_per_m2": 4.51, "asymmetry": 0.47, "isotope": "105Pd", "quadrupole_coupling_size_MHz": 72.0, "highest_NQR_line_MHz": 20.8}, "Pd2": {"Vzz_1e21_V_per_m2": 4.51, "asymmetry": 0.54, "isotope": "105Pd", "quadrupole_coupling_size_MHz": 72.0, "highest_NQR_line_MHz": 20.6}, "Pd3": {"Vzz_1e21_V_per_m2": -7.76, "asymmetry": 0.48, "isotope": "105Pd", "quadrupole_coupling_size_MHz": 124, "highest_NQR_line_MHz": 35.7}, "Pd4": {"Vzz_1e21_V_per_m2": -5.66, "asymmetry": 0.41, "isotope": "105Pd", "quadrupole_coupling_size_MHz": 90.3, "highest_NQR_line_MHz": 26.3}}}, "structure": {"cell": {"a": 14.039, "b": 3.958, "c": 6.199, "beta": 106.05}, "sites": [["Nb", "2a", 0, 0, 0], ["Mn", "4i", 0.2764, 0, 0.3568], ["Pd", "4i", 0.0956, 0, 0.4523], ["Pd", "4i", 0.1809, 0, 0.9175], ["Pd", "4i", 0.3621, 0, 0.8152], ["Pd", "4i", 0.456, 0, 0.2714]], "relaxed_in": "r²SCAN", "starting_structure": "a calculated one from the Alexandria database"}, "ground_state": {"method": "r²SCAN", "program": "our DFT code", "energy_above_hull_meV_per_atom": 53, "magnetic_order": "antiferromagnetic"}, "notes_on_the_results": {"notes": ["By Löwdin's projections, Nb's d orbitals hold 4.00 electrons, and dxy + dx²−y² − (dxz + dyz)/2 − dz² is +0.07, with z along the axis of Vzz. These counts move charge from anions to cations, so they compare only between sites with like neighbours, and to about 0.03 electron. A positive imbalance makes Vzz more positive, but uneven p orbitals, which aren't counted, often outweigh it.", "The gradient at Pd1, Pd2, Pd3 and Pd4 is what is left of large parts that cancel. In our repeats of gradients over 0.3 × 10²¹ V/m² that passed our other checks, our DFT code's and VASP's sizes differed by over a quarter at 3 of 36 sites of Pd and 12 of 55 of Pt.", "At Mn, Pd1, Pd2, Pd3 and Pd4, a coarser mesh of k-points may change the gradient by up to a quarter, or by 0.04 × 10²¹ V/m² where it is small.", "Where the asymmetry is near 1, Vzz's sign and axis say little."]}, "run_times": {"this_property": ["Our DFT code, r²SCAN single point with electric field gradients, 2 runs (22 atoms, spin-polarised): 74 s (280 k-points) and 2.7 min (576 k-points) on 16 vCPUs.", "Our DFT code, r²SCAN single point (22 atoms, 280 k-points, spin-polarised): 89 s on 16 vCPUs (AMD EPYC).", "Together these used 87 vCPU-minutes."]}}